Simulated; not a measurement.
{"formula": "ZrTi2Ni4P4", "space_group": "Pm", "property": "optical response and colour of a metal", "method": {"name": "r²SCAN", "program": "dft", "known_error": "In our tests on 21 metals, its reflectance near 633 nm missed the measured one by 4 percentage points in the median, but by 19 to 28 in copper, TiN and AuAl₂, and in an earlier test by 38 in VN."}, "notes": ["The spectrum is that of independent particles, without local fields or spin–orbit coupling. The free electrons' damping isn't calculated, but taken as 0.1 eV. The transitions between bands are smeared by 0.1 eV, and their lifetimes, which would smooth peaks and dips, are left out.", "A reflectance is a flat surface's at normal incidence, and the colour is that of its mirror reflection in daylight. They and ε are means over polarisations. The film is free-standing and has that mean ε, and the sunlight is AM1.5G. The sphere is far smaller than the wavelength, and a value for a range is a mean over photon energy."], "caution": "Some of these results are doubtful; see the notes after them.", "values": {"unscreened_plasma_energy_of_free_electrons_eV": null, "polarisation_of_plasmon_and_onset": "none, as they are those of the mean ε", "lowest_plasmon_eV": null, "interband_onset_eV": null, "reflectance_percent": {"450 nm": 48, "550 nm": 50, "633 nm": 50, "650 nm": 50}, "permittivity_at_633_nm": {"ε1": 7.1, "ε2": 21}, "interband_ε2": {"0.5 eV": 30, "0.75 eV": 37, "1 eV": 37, "1.25 eV": 28, "1.5 eV": 28, "2 eV": 21, "3 eV": 15, "5 eV": 9.7}, "colour_CIELAB": {"L*": 76, "a*": 0, "b*": 2, "C*": 2}, "sunlight_absorbed_by_an_opaque_piece_percent": 47, "daylight_through_a_10_nm_film_percent": 23, "width_of_hyperbolic_range_eV": 0.0, "absorption_of_a_small_sphere_in_water_um2_per_um3": {"400 to 700 nm": 13, "700 to 1350 nm": 4.2}, "mean_interband_ε2_from_800_to_2500_nm": 32}, "structure": {"cell": {"a": 6.044, "b": 3.607, "c": 6.886, "beta": 90.68}, "sites": [["Zr", "1a", 0, 0, 0], ["Ti", "1b", 0.0521, 0.5, 0.6309], ["Ti", "1b", 0.5444, 0.5, 0.4885], ["Ni", "1a", 0.384, 0, 0.7559], ["Ni", "1a", 0.8812, 0, 0.3767], ["Ni", "1b", 0.1592, 0.5, 0.2602], ["Ni", "1b", 0.6645, 0.5, 0.8737], ["P", "1a", 0.2618, 0, 0.4335], ["P", "1a", 0.7549, 0, 0.6826], ["P", "1b", 0.3017, 0.5, 0.939], ["P", "1b", 0.7631, 0.5, 0.1981]], "relaxed_in": "r²SCAN", "starting_structure": "a calculated one from the Open Quantum Materials Database"}, "ground_state": {"method": "r²SCAN", "program": "dft", "energy_above_hull_meV_per_atom": 49, "magnetic_order": "none"}, "notes_on_the_results": {"notes": ["In this method it is a semimetal, whose few free carriers depend on how the Fermi level is smeared. Their plasma energy comes out about 1.1 eV (1.3 at 40° from a, 1.2 along b and 0.9 at 40° from c), which is too rough to count as a value, and the plasmon gets none either.", "Up to 8 eV, the mean ε₂ of the transitions between bands has a local peak of 36 at 0.8 eV. It is already over 1 at 0.3 eV, the lowest energy that is looked at, so no onset is given.", "At 633 nm, depending on the polarisation, the reflectance runs from 47 to 53%, a contrast of 6 points.", "The absorption of a small sphere of it in water has no strong, clear peak between 0.5 and 5 eV, but rises to 44 μm² per μm³ by 5 eV. The sphere's plasmon needs ε₁ near −3.5 and a small ε₂.", "From 5.69 eV to 8 eV, the highest that is looked at, ε₁ is negative for one polarisation and positive for another, and that is the widest of several such stretches. But to count as hyperbolic it has to be larger in size than ε₂ in both, and no such range is 0.05 eV wide. Within that stretch it comes nearest at 6.76 eV, where ε is −0.82 + 6.9i at 21° from c and 0.82 + 6.2i at 22° from a."]}, "run_times": {"this_property": ["r²SCAN single point with independent-particle optics (11 atoms, 384 k-points, 96-point k-mesh for the optics, 148 bands, k·p interpolation between the k-points): 51 s on 16 vCPUs (AMD EPYC)."]}}